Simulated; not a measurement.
{"formula": "LaBiTe", "space_group": "Pnma", "property": "Bader charges", "method": {"name": "r²SCAN+rVV10, with Bader's analysis of the density", "program": "our DFT code", "known_error": "In our tests on over 100 crystals, our DFT code's and VASP's mean charges of an element differed by 0.01 e in the median, and by about 0.3 e at most, in perchlorates, where our DFT code's match a calculation with all the electrons."}, "notes": ["A Bader charge is not an oxidation state: in a salt it's usually smaller, and in an alloy it also counts how the atoms share the space.", "Our own script averages the atoms' charges, and gives any maximum of the density on a bond between two like atoms of a non-metal or metalloid to those atoms.", "The values leave out spin–orbit coupling.", "The remaining notes are on the crystal's structure and ground state.", "The ground state's two gaps alone don't show whether spin–orbit coupling has inverted the bands.", "Without spin–orbit coupling, the gap in r²SCAN+rVV10 of a compound of Pb, Bi or Po can be far wider than the real one, as it is in PbTe and Bi₂Te₃.", "With spin–orbit coupling a gap in r²SCAN+rVV10 is usually too narrow, unless the bands are inverted, so it needn't be nearer the real one than the gap without."], "caution": "The crystal's structure or ground state is in some doubt; see the notes after the results.", "values": {"mean_charges_e": {"La": 1.61, "Bi": -0.48, "Te": -1.13}, "mean_basin_volumes_Å3": {"La": 23.5, "Bi": 33.9, "Te": 40.7}}, "structure": {"cell": {"a": 8.122, "b": 4.439, "c": 10.893}, "sites": [["La", "4c", 0.2124, 0.25, 0.1555], ["Bi", "4c", 0.1119, 0.25, 0.4554], ["Te", "4c", 0.0871, 0.25, 0.8405]], "relaxed_in": "r²SCAN+rVV10", "starting_structure": "a guess, made by putting other elements into a known structure and scaling its cell"}, "ground_state": {"method": "r²SCAN+rVV10", "program": "our DFT code", "energy_above_hull_meV_per_atom": 45, "magnetic_order": "none"}, "notes_on_the_results": {"notes": ["The remaining notes are on the crystal's structure and ground state.", "The crystal lies 45 meV per atom above another structure of this formula, one built by analogy with a form of LaSbTe, in space group P4/nmm."]}, "run_times": {"this_property": ["Our DFT code, r²SCAN+rVV10 single point with Bader charges (12 atoms, 108 k-points): 81 s on 4 vCPUs (Intel Xeon)."]}}